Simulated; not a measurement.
{"formula": "CaSn2S3", "space_group": "P-3m1", "property": "band gap", "method": {"name": "HSE06, without phonons or spin–orbit coupling, but for the values that name the coupling", "program": "dft", "known_error": "In our tests on 27 semiconductors to which it gave under 1 eV, HSE06 missed the measured gap by 0.2 eV on average."}, "notes": ["The change that spin–orbit coupling makes to the gap is from HSE06 made self-consistent with it."], "caution": "The crystal's structure or ground state is in some doubt; see the notes after the results.", "structure": {"cell": {"a": 4.093, "c": 10.107}, "sites": [["Ca", "1a", 0, 0, 0], ["Sn", "2d", "1/3", "2/3", 0.3322], ["S", "1b", 0, 0, 0.5], ["S", "2d", "1/3", "2/3", 0.8407]], "relaxed_in": "r²SCAN", "starting_structure": "a calculated one from the Open Quantum Materials Database"}, "values": {"band_gap_eV": 0.89, "gap_type": "direct", "valence_top_at": "Γ", "conduction_bottom_at": "Γ", "least_direct_gap_eV": 0.89, "band_gap_with_spin_orbit_eV": 0.85, "least_direct_gap_with_spin_orbit_eV": 0.85}, "ground_state": {"method": "r²SCAN", "program": "dft", "energy_above_hull_meV_per_atom": 101, "band_gap_eV": 0.68, "band_gap_with_spin_orbit_eV": 0.63, "magnetic_order": "none"}, "notes_on_the_results": {"notes": ["The remaining notes are on the crystal's structure and ground state.", "Another structure of this formula, one from Alexandria in space group I4/mmm, lies 26 meV per atom below the crystal."]}, "run_times": {"this_property": ["HSE06 single point with band energies (6 atoms, 144 k-points, bands at 3 k-points): 13 s on 16 vCPUs (AMD EPYC).", "HSE06 single point (6 atoms, 36 k-points): 8 s on 16 vCPUs (Intel Xeon).", "HSE06+SOC single point (6 atoms, 36 k-points): 36 s on 16 vCPUs (Intel Xeon).", "Together these used 15 vCPU-minutes."]}}